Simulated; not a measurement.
{"material": "amorphous Ga₀.₇Al₀.₃O₁.₅ on 4H-SiC", "family": "amorphous insulators on GaN and silicon carbide", "design": {"channel": "4H-SiC", "host": "Ga", "guest": "Al", "share": 0.3, "nitrogen": 0}, "what": "one periodic stack of amorphous Ga₀.₇Al₀.₃O₁.₅ and 4H-SiC(0001), with two interfaces", "formula": "Al14Ga32C120H24O81Si120", "method": "Quenched from the melt with the learned potential PET-MAD, and partly relaxed in r²SCAN with the channel's inner planes held. The barriers use this stack's line-up, HSE06 edges for the channel, and dielectric-dependent PBE0 edges for the vibrating glass. The channel is two mirrored halves, whose backs are capped with hydrogen and face each other across a gap.", "check_against_measurements": {"summary": "Barriers for holes were compared with 18 photoemission values from three groups, mostly of simple oxides on GaN. A change of insulator within one group's values was 0.63 eV off, against 1.03 eV for predicting no change, but among the metal oxides alone it was hardly better than predicting no change. Barriers for electrons failed the same check (1.6 eV off, no better than no change), and oxynitrides, the interface's own dipole and the other properties are unchecked.", "properties": {"barrier for holes": {"bar": "missed, with an error in a change of 0.63 eV, where 0.5 was allowed and predicting no change gives 1.03", "least_change_taken_as_resolved": "0.65 eV"}}, "failed": {"barrier for electrons": "an error in a change of 1.63 eV, against a bar of 0.50 and 1.60 for predicting no change"}}, "known_limit": "Against 12 measured cases on GaN and SiC, ten of this method's conduction edges were within about 0.8 eV, as often high as low. MgO's was about 3 eV too low, and that of an oxide of Al and Ti 1.5 eV too high. So a change in the barrier for electrons between insulators was no better than predicting none.", "caveats": ["By our own rule, a cell is partly crystallised if its cations' strongest Bragg peak is over half a perfect crystal's. Glassy ones have 0.15 to 0.4 of it, and some lie between.", "The hybrid's gaps of these glasses can miss those of real films by about 2 eV either way. Silica's is 9.9 eV against a measured 8.9 (Afanas'ev and Stesmans, 2000), and MgO's barriers on GaN are 2.3 eV for holes and 0.1 for electrons, against a measured 1.2 and 2.8 (Supardan and colleagues, 2019)."], "quench_ps": 14.1, "partly_crystallised": false, "strongest_bragg_peak_of_the_cations": 0.236, "barriers_ev": {"electrons": -0.544, "holes": 2.786}, "r2scan_gap_at_one_k_point_ev": 1.852, "largest_force_left_ev_angstrom": 0.277, "structure_from_learned_potential": {"lattice_angstrom": [[9.228, 5.328, 0.0], [-9.228, 5.328, 0.0], [0.0, 0.0, 44.897]], "sites_fractional": [["Si", 0.9981, 0.5019, 0.6107], ["Si", 0.1667, 0.8397, 0.6112], ["Si", 0.0001, 0.0046, 0.6094], ["Si", 0.1686, 0.3384, 0.6095], ["Si", 0.338, 0.6705, 0.6105], ["Si", 0.3345, 0.1709, 0.61], ["Si", 0.4984, 0.5037, 0.6109], ["Si", 0.6698, 0.8422, 0.6118], ["Si", 0.4992, 0.0029, 0.61], ["Si", 0.6667, 0.3414, 0.6106], ["Si", 0.8359, 0.6707, 0.611], ["Si", 0.8374, 0.1719, 0.6108], ["C", 0.1679, 0.671, 0.5981], ["C", 0.3331, 0.0037, 0.5963], ["C", 0.1677, 0.1703, 0.5963], ["C", 0.3342, 0.5038, 0.5957], ["C", 0.5027, 0.8378, 0.5963], ["C", 0.4996, 0.3374, 0.5963], ["C", 0.6681, 0.6718, 0.5982], ["C", 0.8344, 0.0045, 0.5961], ["C", 0.6682, 0.1722, 0.5977], ["C", 0.8341, 0.5046, 0.5962], ["C", 0.0002, 0.8369, 0.5964], ["C", 0.0017, 0.338, 0.5961], ["Si", 0.1668, 0.6674, 0.5551], ["Si", 0.3331, 0.0004, 0.5543], ["Si", 0.1669, 0.1673, 0.5542], ["Si", 0.3335, 0.5006, 0.5542], ["Si", 0.5007, 0.8339, 0.5544], ["Si", 0.4998, 0.334, 0.5544], ["Si", 0.6669, 0.6677, 0.5552], ["Si", 0.8331, 0.0005, 0.5543], ["Si", 0.667, 0.1677, 0.5549], ["Si", 0.8334, 0.5008, 0.5544], ["Si", 0.9998, 0.8336, 0.5544], ["Si", 0.0002, 0.3342, 0.5543], ["C", 0.1667, 0.5, 0.5404], ["C", 0.3333, 0.8333, 0.5404], ["C", 0.1667, 1.0, 0.5404], ["C", 0.3333, 0.3333, 0.5404], ["C", 0.5, 0.6667, 0.5404], ["C", 0.5, 0.1667, 0.5404], ["C", 0.6667, 0.5, 0.5404], ["C", 0.8333, 0.8333, 0.5404], ["C", 0.6667, 1.0, 0.5404], ["C", 0.8333, 0.3333, 0.5404], ["C", 0.0, 0.6667, 0.5404], ["C", 0.0, 0.1667, 0.5404], ["Si", 0.1667, 0.5, 0.4982], ["Si", 0.3333, 0.8333, 0.4982], ["Si", 0.1667, 1.0, 0.4982], ["Si", 0.3333, 0.3333, 0.4982], ["Si", 0.5, 0.6667, 0.4982], ["Si", 0.5, 0.1667, 0.4982], ["Si", 0.6667, 0.5, 0.4982], ["Si", 0.8333, 0.8333, 0.4982], ["Si", 0.6667, 1.0, 0.4982], ["Si", 0.8333, 0.3333, 0.4982], ["Si", 0.0, 0.6667, 0.4982], ["Si", 0.0, 0.1667, 0.4982], ["C", 0.1667, 0.6667, 0.4842], ["C", 0.3333, 0.0, 0.4842], ["C", 0.1667, 0.1667, 0.4842], ["C", 0.3333, 0.5, 0.4842], ["C", 0.5, 0.8333, 0.4842], ["C", 0.5, 0.3333, 0.4842], ["C", 0.6667, 0.6667, 0.4842], ["C", 0.8333, 0.0, 0.4842], ["C", 0.6667, 0.1667, 0.4842], ["C", 0.8333, 0.5, 0.4842], ["C", 0.0, 0.8333, 0.4842], ["C", 0.0, 0.3333, 0.4842], ["Si", 0.1667, 0.6667, 0.4421], ["Si", 0.3333, 0.0, 0.4421], ["Si", 0.1667, 0.1667, 0.4421], ["Si", 0.3333, 0.5, 0.4421], ["Si", 0.5, 0.8333, 0.4421], ["Si", 0.5, 0.3333, 0.4421], ["Si", 0.6667, 0.6667, 0.4421], ["Si", 0.8333, 0.0, 0.4421], ["Si", 0.6667, 0.1667, 0.4421], ["Si", 0.8333, 0.5, 0.4421], ["Si", 0.0, 0.8333, 0.4421], ["Si", 0.0, 0.3333, 0.4421], ["C", 1.0, 0.5, 0.4282], ["C", 0.1667, 0.8333, 0.4282], ["C", 0.0, 0.0, 0.4282], ["C", 0.1667, 0.3333, 0.4282], ["C", 0.3333, 0.6667, 0.4282], ["C", 0.3333, 0.1667, 0.4282], ["C", 0.5, 0.5, 0.4282], ["C", 0.6667, 0.8333, 0.4282], ["C", 0.5, 1.0, 0.4282], ["C", 0.6667, 0.3333, 0.4282], ["C", 0.8333, 0.6667, 0.4282], ["C", 0.8333, 0.1667, 0.4282], ["Si", 1.0, 0.5, 0.3861], ["Si", 0.1667, 0.8333, 0.3861], ["Si", 0.0, 0.0, 0.3861], ["Si", 0.1667, 0.3333, 0.3861], ["Si", 0.3333, 0.6667, 0.3861], ["Si", 0.3333, 0.1667, 0.3861], ["Si", 0.5, 0.5, 0.3861], ["Si", 0.6667, 0.8333, 0.3861], ["Si", 0.5, 1.0, 0.3861], ["Si", 0.6667, 0.3333, 0.3861], ["Si", 0.8333, 0.6667, 0.3861], ["Si", 0.8333, 0.1667, 0.3861], ["C", 0.1667, 0.6667, 0.372], ["C", 0.3333, 0.0, 0.372], ["C", 0.1667, 0.1667, 0.372], ["C", 0.3333, 0.5, 0.372], ["C", 0.5, 0.8333, 0.372], ["C", 0.5, 0.3333, 0.372], ["C", 0.6667, 0.6667, 0.372], ["C", 0.8333, 0.0, 0.372], ["C", 0.6667, 0.1667, 0.372], ["C", 0.8333, 0.5, 0.372], ["C", 0.0, 0.8333, 0.372], ["C", 0.0, 0.3333, 0.372], ["H", 0.1667, 0.6667, 0.3482], ["H", 0.3333, 0.0, 0.3482], ["H", 0.1667, 0.1667, 0.3482], ["H", 0.3333, 0.5, 0.3482], ["H", 0.5, 0.8333, 0.3482], ["H", 0.5, 0.3333, 0.3482], ["H", 0.6667, 0.6667, 0.3482], ["H", 0.8333, 0.0, 0.3482], ["H", 0.6667, 0.1667, 0.3482], ["H", 0.8333, 0.5, 0.3482], ["H", 0.0, 0.8333, 0.3482], ["H", 0.0, 0.3333, 0.3482], ["Si", 0.0003, 0.5009, 0.0004], ["Si", 0.1619, 0.8323, 0.0004], ["Si", 0.0009, 0.0053, 0.9987], ["Si", 0.1685, 0.3375, 0.9996], ["Si", 0.329, 0.6637, 0.9978], ["Si", 0.3347, 0.1665, 0.001], ["Si", 0.501, 0.4982, 0.0003], ["Si", 0.6671, 0.8305, 0.998], ["Si", 0.5022, 0.9988, 0.9984], ["Si", 0.6703, 0.3317, 0.9997], ["Si", 0.8326, 0.6644, 0.001], ["Si", 0.8341, 0.1692, 0.0004], ["C", 0.1654, 0.6679, 0.0137], ["C", 0.3328, 0.9981, 0.013], ["C", 0.1686, 0.1694, 0.0136], ["C", 0.3348, 0.501, 0.0135], ["C", 0.4993, 0.8305, 0.0121], ["C", 0.502, 0.3318, 0.0139], ["C", 0.6665, 0.6656, 0.0139], ["C", 0.8323, 0.0001, 0.013], ["C", 0.6662, 0.1645, 0.0141], ["C", 0.8343, 0.4995, 0.0145], ["C", 0.9979, 0.8357, 0.0137], ["C", 0.0016, 0.3353, 0.0145], ["Si", 0.1666, 0.6669, 0.0559], ["Si", 0.3333, 0.9995, 0.0558], ["Si", 0.1669, 0.1673, 0.0559], ["Si", 0.3335, 0.5004, 0.0557], ["Si", 0.4999, 0.8327, 0.055], ["Si", 0.5004, 0.333, 0.0561], ["Si", 0.6665, 0.6668, 0.0559], ["Si", 0.8329, 0.9998, 0.0555], ["Si", 0.6665, 0.166, 0.0559], ["Si", 0.8336, 0.4997, 0.0562], ["Si", 0.9996, 0.8341, 0.056], ["Si", 0.0003, 0.3338, 0.0562], ["C", 0.1667, 0.5, 0.07], ["C", 0.3333, 0.8333, 0.07], ["C", 0.1667, 1.0, 0.07], ["C", 0.3333, 0.3333, 0.07], ["C", 0.5, 0.6667, 0.07], ["C", 0.5, 0.1667, 0.07], ["C", 0.6667, 0.5, 0.07], ["C", 0.8333, 0.8333, 0.07], ["C", 0.6667, 1.0, 0.07], ["C", 0.8333, 0.3333, 0.07], ["C", 0.0, 0.6667, 0.07], ["C", 0.0, 0.1667, 0.07], ["Si", 0.1667, 0.5, 0.1122], ["Si", 0.3333, 0.8333, 0.1122], ["Si", 0.1667, 1.0, 0.1122], ["Si", 0.3333, 0.3333, 0.1122], ["Si", 0.5, 0.6667, 0.1122], ["Si", 0.5, 0.1667, 0.1122], ["Si", 0.6667, 0.5, 0.1122], ["Si", 0.8333, 0.8333, 0.1122], ["Si", 0.6667, 1.0, 0.1122], ["Si", 0.8333, 0.3333, 0.1122], ["Si", 0.0, 0.6667, 0.1122], ["Si", 0.0, 0.1667, 0.1122], ["C", 0.1667, 0.6667, 0.1262], ["C", 0.3333, 0.0, 0.1262], ["C", 0.1667, 0.1667, 0.1262], ["C", 0.3333, 0.5, 0.1262], ["C", 0.5, 0.8333, 0.1262], ["C", 0.5, 0.3333, 0.1262], ["C", 0.6667, 0.6667, 0.1262], ["C", 0.8333, 0.0, 0.1262], ["C", 0.6667, 0.1667, 0.1262], ["C", 0.8333, 0.5, 0.1262], ["C", 0.0, 0.8333, 0.1262], ["C", 0.0, 0.3333, 0.1262], ["Si", 0.1667, 0.6667, 0.1683], ["Si", 0.3333, 0.0, 0.1683], ["Si", 0.1667, 0.1667, 0.1683], ["Si", 0.3333, 0.5, 0.1683], ["Si", 0.5, 0.8333, 0.1683], ["Si", 0.5, 0.3333, 0.1683], ["Si", 0.6667, 0.6667, 0.1683], ["Si", 0.8333, 0.0, 0.1683], ["Si", 0.6667, 0.1667, 0.1683], ["Si", 0.8333, 0.5, 0.1683], ["Si", 0.0, 0.8333, 0.1683], ["Si", 0.0, 0.3333, 0.1683], ["C", 1.0, 0.5, 0.1821], ["C", 0.1667, 0.8333, 0.1821], ["C", 0.0, 0.0, 0.1821], ["C", 0.1667, 0.3333, 0.1821], ["C", 0.3333, 0.6667, 0.1821], ["C", 0.3333, 0.1667, 0.1821], ["C", 0.5, 0.5, 0.1821], ["C", 0.6667, 0.8333, 0.1821], ["C", 0.5, 1.0, 0.1821], ["C", 0.6667, 0.3333, 0.1821], ["C", 0.8333, 0.6667, 0.1821], ["C", 0.8333, 0.1667, 0.1821], ["Si", 1.0, 0.5, 0.2243], ["Si", 0.1667, 0.8333, 0.2243], ["Si", 0.0, 0.0, 0.2243], ["Si", 0.1667, 0.3333, 0.2243], ["Si", 0.3333, 0.6667, 0.2243], ["Si", 0.3333, 0.1667, 0.2243], ["Si", 0.5, 0.5, 0.2243], ["Si", 0.6667, 0.8333, 0.2243], ["Si", 0.5, 1.0, 0.2243], ["Si", 0.6667, 0.3333, 0.2243], ["Si", 0.8333, 0.6667, 0.2243], ["Si", 0.8333, 0.1667, 0.2243], ["C", 0.1667, 0.6667, 0.2384], ["C", 0.3333, 0.0, 0.2384], ["C", 0.1667, 0.1667, 0.2384], ["C", 0.3333, 0.5, 0.2384], ["C", 0.5, 0.8333, 0.2384], ["C", 0.5, 0.3333, 0.2384], ["C", 0.6667, 0.6667, 0.2384], ["C", 0.8333, 0.0, 0.2384], ["C", 0.6667, 0.1667, 0.2384], ["C", 0.8333, 0.5, 0.2384], ["C", 0.0, 0.8333, 0.2384], ["C", 0.0, 0.3333, 0.2384], ["H", 0.1667, 0.6667, 0.2622], ["H", 0.3333, 0.0, 0.2622], ["H", 0.1667, 0.1667, 0.2622], ["H", 0.3333, 0.5, 0.2622], ["H", 0.5, 0.8333, 0.2622], ["H", 0.5, 0.3333, 0.2622], ["H", 0.6667, 0.6667, 0.2622], ["H", 0.8333, 0.0, 0.2622], ["H", 0.6667, 0.1667, 0.2622], ["H", 0.8333, 0.5, 0.2622], ["H", 0.0, 0.8333, 0.2622], ["H", 0.0, 0.3333, 0.2622], ["Ga", 0.7802, 0.3604, 0.7694], ["O", 0.5042, 0.1786, 0.6924], ["Ga", 0.241, 0.9913, 0.94], ["O", 0.3455, 0.1657, 0.8529], ["O", 0.1744, 0.0241, 0.6923], ["O", 0.478, 0.6861, 0.6957], ["Ga", 0.3522, 0.1687, 0.8928], ["Ga", 0.9773, 0.6731, 0.9338], ["O", 0.1191, 0.1183, 0.7555], ["O", 0.4984, 0.9975, 0.9625], ["O", 0.8469, 0.1892, 0.9639], ["O", 0.8983, 0.8938, 0.6994], ["O", 0.6808, 0.1971, 0.7446], ["O", 0.0116, 0.0282, 0.9626], ["O", 0.9463, 0.9063, 0.8577], ["Al", 0.5333, 0.5933, 0.8291], ["O", 0.842, 0.4922, 0.9172], ["O", 0.7471, 0.3149, 0.8086], ["Ga", 0.9968, 0.846, 0.6698], ["O", 0.5689, 0.7623, 0.8428], ["O", 0.1439, 0.6822, 0.9165], ["Ga", 0.0591, 0.9639, 0.7287], ["O", 0.2083, 0.9232, 0.8195], ["O", 0.3594, 0.6696, 0.6465], ["O", 0.3897, 0.2119, 0.7986], ["O", 0.711, 0.6829, 0.8126], ["O", 0.1736, 0.5053, 0.6894], ["Al", 0.6091, 0.4979, 0.7347], ["Ga", 0.3313, 0.865, 0.7624], ["Ga", 0.8805, 0.2146, 0.8894], ["O", 0.475, 0.014, 0.7876], ["Al", 0.54, 0.9014, 0.8586], ["O", 0.126, 0.1761, 0.8208], ["O", 0.6634, 0.3677, 0.6467], ["Ga", 0.6832, 0.4635, 0.896], ["Ga", 0.9943, 0.3446, 0.6737], ["O", 0.2975, 0.5786, 0.9052], ["O", 0.1737, 0.3426, 0.6462], ["Ga", 0.8382, 0.0187, 0.6764], ["O", 0.5573, 0.067, 0.8425], ["O", 0.9604, 0.7934, 0.7532], ["O", 0.3372, 0.1732, 0.6472], ["Al", 0.3131, 0.7522, 0.897], ["Ga", 0.3282, 0.3016, 0.8286], ["O", 0.5247, 0.8781, 0.749], ["O", 0.4831, 0.9907, 0.6462], ["O", 0.1393, 0.3594, 0.7761], ["O", 0.6378, 0.6735, 0.7473], ["O", 0.6766, 0.8667, 0.6484], ["O", 0.8544, 0.6747, 0.6481], ["O", 0.9967, 0.5003, 0.9631], ["O", 0.3272, 0.7881, 0.8578], ["O", 0.3181, 0.3175, 0.9136], ["Al", 0.3297, 0.4295, 0.7679], ["O", 0.4836, 0.4962, 0.6472], ["O", 0.2702, 0.9872, 0.7455], ["O", 0.3451, 0.8547, 0.6912], ["O", 0.673, 0.8203, 0.9616], ["Ga", 0.1726, 0.1949, 0.6757], ["O", 0.8756, 0.298, 0.854], ["O", 0.683, 0.329, 0.9639], ["Al", 0.6688, 0.1824, 0.7036], ["O", 0.9783, 0.4878, 0.6471], ["Ga", 0.72, 0.7094, 0.939], ["Ga", 0.1631, 0.5486, 0.7665], ["Ga", 0.7955, 0.7425, 0.7759], ["O", 0.1591, 0.0306, 0.9073], ["O", 0.5347, 0.293, 0.9124], ["Ga", 0.3236, 0.1633, 0.7604], ["O", 0.409, 0.4728, 0.803], ["Ga", 0.9657, 0.6326, 0.7393], ["O", 0.3001, 0.6426, 0.9626], ["O", 0.8311, 0.3438, 0.6932], ["O", 0.374, 0.0085, 0.911], ["O", 0.7253, 0.1902, 0.913], ["O", 0.0033, 0.611, 0.8283], ["O", 0.3409, 0.1676, 0.9631], ["O", 0.7963, 0.1074, 0.7905], ["O", 0.1423, 0.8326, 0.9632], ["O", 0.6569, 0.4819, 0.6982], ["O", 0.0027, 0.3531, 0.9197], ["Ga", 0.5114, 0.8541, 0.6724], ["O", 0.6727, 0.0196, 0.694], ["Al", 0.3476, 0.5224, 0.6727], ["Ga", 0.1903, 0.7396, 0.828], ["O", 0.3391, 0.3572, 0.6904], ["Al", 0.7471, 0.1595, 0.8284], ["Al", 0.1603, 0.5256, 0.9365], ["O", 0.7546, 0.5145, 0.7569], ["Ga", 0.7791, 0.8707, 0.8347], ["O", 0.9986, 0.0046, 0.6463], ["Al", 0.9782, 0.9508, 0.8966], ["Ga", 0.5534, 0.034, 0.9237], ["Ga", 0.0051, 0.1844, 0.9434], ["Al", 0.8303, 0.341, 0.9406], ["O", 0.9891, 0.6608, 0.6967], ["O", 0.5128, 0.8759, 0.8986], ["O", 0.9687, 0.4747, 0.7571], ["O", 0.7019, 0.471, 0.8566], ["Ga", 0.501, 0.3468, 0.6734], ["O", 0.7532, 0.0185, 0.8512], ["O", 0.4232, 0.4629, 0.8566], ["Ga", 0.0118, 0.1563, 0.7856], ["O", 0.1624, 0.8569, 0.6479], ["O", 0.9111, 0.9363, 0.7991], ["Ga", 0.8232, 0.5007, 0.6733], ["Ga", 0.4071, 0.4994, 0.8963], ["Al", 0.5049, 0.7172, 0.7342], ["Ga", 0.8459, 0.4534, 0.8404], ["O", 0.8563, 0.1762, 0.6468], ["O", 0.1613, 0.3438, 0.9628], ["Ga", 0.3434, 0.0155, 0.6739], ["O", 0.5069, 0.4873, 0.9639], ["O", 0.2576, 0.7112, 0.7919], ["Ga", 0.1835, 0.6783, 0.6967], ["O", 0.6051, 0.5849, 0.9085], ["O", 0.9353, 0.0876, 0.9058], ["O", 0.1791, 0.7032, 0.7386], ["O", 0.8951, 0.7853, 0.9159], ["O", 0.0065, 0.1879, 0.6921], ["Al", 0.4469, 0.3336, 0.9418], ["Ga", 0.4109, 0.0768, 0.8217], ["Ga", 0.0768, 0.9821, 0.8262], ["O", 0.8318, 0.6575, 0.9643], ["O", 0.43, 0.3617, 0.7479], ["O", 0.343, 0.5777, 0.7495], ["Al", 0.6318, 0.0444, 0.768]]}, "structure_after_r2scan": {"lattice_angstrom": [[9.228, 5.328, 0.0], [-9.228, 5.328, 0.0], [0.0, 0.0, 44.897]], "sites_fractional": [["Si", 0.9984, 0.4977, 0.6109], ["Si", 0.1676, 0.836, 0.6109], ["Si", 0.0001, 0.001, 0.6092], ["Si", 0.1696, 0.3348, 0.6097], ["Si", 0.3383, 0.6669, 0.6106], ["Si", 0.3363, 0.1679, 0.61], ["Si", 0.4991, 0.5003, 0.6109], ["Si", 0.6703, 0.8383, 0.6115], ["Si", 0.4997, 0.9991, 0.6102], ["Si", 0.6673, 0.3374, 0.6103], ["Si", 0.8367, 0.6668, 0.611], ["Si", 0.8378, 0.1683, 0.6108], ["C", 0.1682, 0.6674, 0.5983], ["C", 0.3341, 0.0007, 0.5964], ["C", 0.1686, 0.1671, 0.5966], ["C", 0.3347, 0.5007, 0.5958], ["C", 0.5028, 0.8345, 0.5964], ["C", 0.5006, 0.3348, 0.5962], ["C", 0.6688, 0.6685, 0.5983], ["C", 0.8346, 0.0014, 0.5961], ["C", 0.6685, 0.1686, 0.5978], ["C", 0.8348, 0.5012, 0.5963], ["C", 0.0007, 0.8339, 0.5964], ["C", 0.0025, 0.3348, 0.5963], ["Si", 0.1669, 0.6667, 0.5551], ["Si", 0.3333, 1.0, 0.5543], ["Si", 0.167, 0.1667, 0.5543], ["Si", 0.3335, 0.5001, 0.5542], ["Si", 0.5007, 0.8334, 0.5545], ["Si", 0.4999, 0.3335, 0.5543], ["Si", 0.667, 0.6671, 0.5551], ["Si", 0.8331, 0.0, 0.5543], ["Si", 0.6671, 0.167, 0.5549], ["Si", 0.8335, 0.5002, 0.5544], ["Si", 0.9999, 0.8331, 0.5543], ["Si", 0.0004, 0.3337, 0.5544], ["C", 0.1667, 0.5, 0.5404], ["C", 0.3333, 0.8333, 0.5404], ["C", 0.1667, 1.0, 0.5404], ["C", 0.3333, 0.3333, 0.5404], ["C", 0.5, 0.6667, 0.5404], ["C", 0.5, 0.1667, 0.5404], ["C", 0.6667, 0.5, 0.5404], ["C", 0.8333, 0.8333, 0.5404], ["C", 0.6667, 1.0, 0.5404], ["C", 0.8333, 0.3333, 0.5404], ["C", 0.0, 0.6667, 0.5404], ["C", 0.0, 0.1667, 0.5404], ["Si", 0.1667, 0.5, 0.4982], ["Si", 0.3333, 0.8333, 0.4982], ["Si", 0.1667, 1.0, 0.4982], ["Si", 0.3333, 0.3333, 0.4982], ["Si", 0.5, 0.6667, 0.4982], ["Si", 0.5, 0.1667, 0.4982], ["Si", 0.6667, 0.5, 0.4982], ["Si", 0.8333, 0.8333, 0.4982], ["Si", 0.6667, 1.0, 0.4982], ["Si", 0.8333, 0.3333, 0.4982], ["Si", 0.0, 0.6667, 0.4982], ["Si", 0.0, 0.1667, 0.4982], ["C", 0.1667, 0.6667, 0.4842], ["C", 0.3333, 0.0, 0.4842], ["C", 0.1667, 0.1667, 0.4842], ["C", 0.3333, 0.5, 0.4842], ["C", 0.5, 0.8333, 0.4842], ["C", 0.5, 0.3333, 0.4842], ["C", 0.6667, 0.6667, 0.4842], ["C", 0.8333, 0.0, 0.4842], ["C", 0.6667, 0.1667, 0.4842], ["C", 0.8333, 0.5, 0.4842], ["C", 0.0, 0.8333, 0.4842], ["C", 0.0, 0.3333, 0.4842], ["Si", 0.1667, 0.6667, 0.4421], ["Si", 0.3333, 0.0, 0.4421], ["Si", 0.1667, 0.1667, 0.4421], ["Si", 0.3333, 0.5, 0.4421], ["Si", 0.5, 0.8333, 0.4421], ["Si", 0.5, 0.3333, 0.4421], ["Si", 0.6667, 0.6667, 0.4421], ["Si", 0.8333, 0.0, 0.4421], ["Si", 0.6667, 0.1667, 0.4421], ["Si", 0.8333, 0.5, 0.4421], ["Si", 0.0, 0.8333, 0.4421], ["Si", 0.0, 0.3333, 0.4421], ["C", 1.0, 0.5, 0.4282], ["C", 0.1667, 0.8333, 0.4282], ["C", 0.0, 0.0, 0.4282], ["C", 0.1667, 0.3333, 0.4282], ["C", 0.3333, 0.6667, 0.4282], ["C", 0.3333, 0.1667, 0.4282], ["C", 0.5, 0.5, 0.4282], ["C", 0.6667, 0.8333, 0.4282], ["C", 0.5, 1.0, 0.4282], ["C", 0.6667, 0.3333, 0.4282], ["C", 0.8333, 0.6667, 0.4282], ["C", 0.8333, 0.1667, 0.4282], ["Si", 1.0, 0.5, 0.3861], ["Si", 0.1667, 0.8333, 0.3861], ["Si", 0.0, 0.0, 0.3861], ["Si", 0.1667, 0.3333, 0.3861], ["Si", 0.3333, 0.6667, 0.3861], ["Si", 0.3333, 0.1667, 0.3861], ["Si", 0.5, 0.5, 0.3861], ["Si", 0.6667, 0.8333, 0.3861], ["Si", 0.5, 1.0, 0.3861], ["Si", 0.6667, 0.3333, 0.3861], ["Si", 0.8333, 0.6667, 0.3861], ["Si", 0.8333, 0.1667, 0.3861], ["C", 0.1667, 0.6667, 0.372], ["C", 0.3333, 0.0, 0.372], ["C", 0.1667, 0.1667, 0.372], ["C", 0.3333, 0.5, 0.372], ["C", 0.5, 0.8333, 0.372], ["C", 0.5, 0.3333, 0.372], ["C", 0.6667, 0.6667, 0.372], ["C", 0.8333, 0.0, 0.372], ["C", 0.6667, 0.1667, 0.372], ["C", 0.8333, 0.5, 0.372], ["C", 0.0, 0.8333, 0.372], ["C", 0.0, 0.3333, 0.372], ["H", 0.1667, 0.6667, 0.3482], ["H", 0.3333, 0.0, 0.3482], ["H", 0.1667, 0.1667, 0.3482], ["H", 0.3333, 0.5, 0.3482], ["H", 0.5, 0.8333, 0.3482], ["H", 0.5, 0.3333, 0.3482], ["H", 0.6667, 0.6667, 0.3482], ["H", 0.8333, 0.0, 0.3482], ["H", 0.6667, 0.1667, 0.3482], ["H", 0.8333, 0.5, 0.3482], ["H", 0.0, 0.8333, 0.3482], ["H", 0.0, 0.3333, 0.3482], ["Si", 0.9958, 0.4978, 0.0005], ["Si", 0.1607, 0.832, 0.9995], ["Si", 0.0017, 0.004, 0.999], ["Si", 0.1649, 0.3359, 0.9994], ["Si", 0.3259, 0.6615, 0.9978], ["Si", 0.3333, 0.1657, 0.0018], ["Si", 0.5006, 0.4975, 0.9998], ["Si", 0.6652, 0.8295, 0.9983], ["Si", 0.4992, 0.9952, 0.9993], ["Si", 0.6638, 0.3293, 0.0002], ["Si", 0.8312, 0.6635, 0.0012], ["Si", 0.8309, 0.1676, 0.0009], ["C", 0.1623, 0.6665, 0.0133], ["C", 0.3307, 0.9965, 0.0134], ["C", 0.1667, 0.1688, 0.0137], ["C", 0.3334, 0.499, 0.0129], ["C", 0.4971, 0.8277, 0.0126], ["C", 0.4995, 0.3315, 0.0145], ["C", 0.6653, 0.6648, 0.0139], ["C", 0.8322, 0.9994, 0.0126], ["C", 0.6637, 0.1642, 0.0142], ["C", 0.8302, 0.4968, 0.0143], ["C", 0.997, 0.8345, 0.0136], ["C", 0.9991, 0.3337, 0.0146], ["Si", 0.166, 0.6669, 0.0556], ["Si", 0.3326, 0.9987, 0.0558], ["Si", 0.1665, 0.1674, 0.056], ["Si", 0.3334, 0.4999, 0.0554], ["Si", 0.4993, 0.8317, 0.0552], ["Si", 0.5001, 0.3331, 0.0563], ["Si", 0.666, 0.6664, 0.0559], ["Si", 0.833, 0.9996, 0.0555], ["Si", 0.666, 0.1662, 0.0561], ["Si", 0.8327, 0.499, 0.0562], ["Si", 0.9994, 0.8339, 0.0559], ["Si", 0.0001, 0.3337, 0.0562], ["C", 0.1667, 0.5, 0.07], ["C", 0.3333, 0.8333, 0.07], ["C", 0.1667, 1.0, 0.07], ["C", 0.3333, 0.3333, 0.07], ["C", 0.5, 0.6667, 0.07], ["C", 0.5, 0.1667, 0.07], ["C", 0.6667, 0.5, 0.07], ["C", 0.8333, 0.8333, 0.07], ["C", 0.6667, 1.0, 0.07], ["C", 0.8333, 0.3333, 0.07], ["C", 0.0, 0.6667, 0.07], ["C", 0.0, 0.1667, 0.07], ["Si", 0.1667, 0.5, 0.1122], ["Si", 0.3333, 0.8333, 0.1122], ["Si", 0.1667, 1.0, 0.1122], ["Si", 0.3333, 0.3333, 0.1122], ["Si", 0.5, 0.6667, 0.1122], ["Si", 0.5, 0.1667, 0.1122], ["Si", 0.6667, 0.5, 0.1122], ["Si", 0.8333, 0.8333, 0.1122], ["Si", 0.6667, 1.0, 0.1122], ["Si", 0.8333, 0.3333, 0.1122], ["Si", 0.0, 0.6667, 0.1122], ["Si", 0.0, 0.1667, 0.1122], ["C", 0.1667, 0.6667, 0.1262], ["C", 0.3333, 0.0, 0.1262], ["C", 0.1667, 0.1667, 0.1262], ["C", 0.3333, 0.5, 0.1262], ["C", 0.5, 0.8333, 0.1262], ["C", 0.5, 0.3333, 0.1262], ["C", 0.6667, 0.6667, 0.1262], ["C", 0.8333, 0.0, 0.1262], ["C", 0.6667, 0.1667, 0.1262], ["C", 0.8333, 0.5, 0.1262], ["C", 0.0, 0.8333, 0.1262], ["C", 0.0, 0.3333, 0.1262], ["Si", 0.1667, 0.6667, 0.1683], ["Si", 0.3333, 0.0, 0.1683], ["Si", 0.1667, 0.1667, 0.1683], ["Si", 0.3333, 0.5, 0.1683], ["Si", 0.5, 0.8333, 0.1683], ["Si", 0.5, 0.3333, 0.1683], ["Si", 0.6667, 0.6667, 0.1683], ["Si", 0.8333, 0.0, 0.1683], ["Si", 0.6667, 0.1667, 0.1683], ["Si", 0.8333, 0.5, 0.1683], ["Si", 0.0, 0.8333, 0.1683], ["Si", 0.0, 0.3333, 0.1683], ["C", 1.0, 0.5, 0.1821], ["C", 0.1667, 0.8333, 0.1821], ["C", 0.0, 0.0, 0.1821], ["C", 0.1667, 0.3333, 0.1821], ["C", 0.3333, 0.6667, 0.1821], ["C", 0.3333, 0.1667, 0.1821], ["C", 0.5, 0.5, 0.1821], ["C", 0.6667, 0.8333, 0.1821], ["C", 0.5, 1.0, 0.1821], ["C", 0.6667, 0.3333, 0.1821], ["C", 0.8333, 0.6667, 0.1821], ["C", 0.8333, 0.1667, 0.1821], ["Si", 1.0, 0.5, 0.2243], ["Si", 0.1667, 0.8333, 0.2243], ["Si", 0.0, 0.0, 0.2243], ["Si", 0.1667, 0.3333, 0.2243], ["Si", 0.3333, 0.6667, 0.2243], ["Si", 0.3333, 0.1667, 0.2243], ["Si", 0.5, 0.5, 0.2243], ["Si", 0.6667, 0.8333, 0.2243], ["Si", 0.5, 1.0, 0.2243], ["Si", 0.6667, 0.3333, 0.2243], ["Si", 0.8333, 0.6667, 0.2243], ["Si", 0.8333, 0.1667, 0.2243], ["C", 0.1667, 0.6667, 0.2384], ["C", 0.3333, 0.0, 0.2384], ["C", 0.1667, 0.1667, 0.2384], ["C", 0.3333, 0.5, 0.2384], ["C", 0.5, 0.8333, 0.2384], ["C", 0.5, 0.3333, 0.2384], ["C", 0.6667, 0.6667, 0.2384], ["C", 0.8333, 0.0, 0.2384], ["C", 0.6667, 0.1667, 0.2384], ["C", 0.8333, 0.5, 0.2384], ["C", 0.0, 0.8333, 0.2384], ["C", 0.0, 0.3333, 0.2384], ["H", 0.1667, 0.6667, 0.2622], ["H", 0.3333, 0.0, 0.2622], ["H", 0.1667, 0.1667, 0.2622], ["H", 0.3333, 0.5, 0.2622], ["H", 0.5, 0.8333, 0.2622], ["H", 0.5, 0.3333, 0.2622], ["H", 0.6667, 0.6667, 0.2622], ["H", 0.8333, 0.0, 0.2622], ["H", 0.6667, 0.1667, 0.2622], ["H", 0.8333, 0.5, 0.2622], ["H", 0.0, 0.8333, 0.2622], ["H", 0.0, 0.3333, 0.2622], ["Ga", 0.7847, 0.3417, 0.7687], ["O", 0.5076, 0.1685, 0.694], ["Ga", 0.2008, 0.008, 0.9413], ["O", 0.367, 0.1719, 0.8531], ["O", 0.1807, 0.0186, 0.691], ["O", 0.4774, 0.6748, 0.696], ["Ga", 0.3536, 0.1696, 0.8935], ["Ga", 0.9739, 0.669, 0.9343], ["O", 0.1404, 0.1193, 0.7506], ["O", 0.5013, 0.9869, 0.964], ["O", 0.8377, 0.1849, 0.9645], ["O", 0.9057, 0.8841, 0.6997], ["O", 0.6876, 0.1719, 0.7464], ["O", 0.0254, 0.0305, 0.962], ["O", 0.9205, 0.907, 0.8563], ["Al", 0.5738, 0.587, 0.8354], ["O", 0.8334, 0.491, 0.9163], ["O", 0.7252, 0.2956, 0.8075], ["Ga", 0.9988, 0.8408, 0.6685], ["O", 0.5751, 0.7555, 0.8458], ["O", 0.1306, 0.6631, 0.9173], ["Ga", 0.0717, 0.9502, 0.7276], ["O", 0.1908, 0.9036, 0.8245], ["O", 0.36, 0.6633, 0.6468], ["O", 0.3512, 0.1837, 0.7971], ["O", 0.7255, 0.7143, 0.8103], ["O", 0.1746, 0.4936, 0.6896], ["Al", 0.6263, 0.4952, 0.7336], ["Ga", 0.3214, 0.8448, 0.761], ["Ga", 0.8429, 0.1838, 0.889], ["O", 0.4504, 0.0042, 0.7856], ["Al", 0.514, 0.8737, 0.8607], ["O", 0.1337, 0.1747, 0.8264], ["O", 0.6646, 0.3596, 0.6467], ["Ga", 0.6859, 0.4823, 0.8936], ["Ga", 0.9945, 0.3346, 0.6737], ["O", 0.2783, 0.5482, 0.9074], ["O", 0.1769, 0.3374, 0.6465], ["Ga", 0.8406, 0.0099, 0.6756], ["O", 0.5217, 0.0309, 0.8427], ["O", 0.9697, 0.7817, 0.7533], ["O", 0.3433, 0.1695, 0.6473], ["Al", 0.2893, 0.7142, 0.8973], ["Ga", 0.3374, 0.3037, 0.8315], ["O", 0.513, 0.8596, 0.7498], ["O", 0.4833, 0.9836, 0.6465], ["O", 0.1771, 0.3572, 0.7803], ["O", 0.6509, 0.6695, 0.7464], ["O", 0.6772, 0.8597, 0.6483], ["O", 0.8576, 0.6685, 0.6481], ["O", 0.9832, 0.4907, 0.9631], ["O", 0.3053, 0.7481, 0.858], ["O", 0.3285, 0.3044, 0.9181], ["Al", 0.3707, 0.4323, 0.7721], ["O", 0.4834, 0.4894, 0.6473], ["O", 0.2644, 0.9682, 0.7429], ["O", 0.3451, 0.8444, 0.6914], ["O", 0.6736, 0.82, 0.962], ["Ga", 0.1762, 0.189, 0.676], ["O", 0.8276, 0.2903, 0.8568], ["O", 0.658, 0.3237, 0.963], ["Al", 0.6713, 0.1674, 0.7046], ["O", 0.9782, 0.4794, 0.6475], ["Ga", 0.713, 0.7018, 0.9403], ["Ga", 0.1762, 0.5316, 0.7667], ["Ga", 0.8116, 0.7588, 0.7744], ["O", 0.1425, 0.0285, 0.903], ["O", 0.5505, 0.3059, 0.908], ["Ga", 0.3376, 0.1527, 0.7568], ["O", 0.4555, 0.4685, 0.8065], ["Ga", 0.97, 0.6125, 0.7401], ["O", 0.2913, 0.635, 0.9628], ["O", 0.8315, 0.3317, 0.6942], ["O", 0.361, 0.028, 0.9168], ["O", 0.7019, 0.1711, 0.915], ["O", 0.9849, 0.5948, 0.8266], ["O", 0.3428, 0.1701, 0.9647], ["O", 0.7283, 0.0353, 0.8008], ["O", 0.1386, 0.8362, 0.9623], ["O", 0.6622, 0.4768, 0.6967], ["O", 0.9805, 0.3367, 0.9192], ["Ga", 0.5108, 0.8427, 0.672], ["O", 0.6739, 0.0052, 0.6945], ["Al", 0.3478, 0.5118, 0.6723], ["Ga", 0.1743, 0.7169, 0.828], ["O", 0.3431, 0.349, 0.6909], ["Al", 0.7109, 0.1412, 0.8316], ["Al", 0.146, 0.5052, 0.9388], ["O", 0.7678, 0.4966, 0.7541], ["Ga", 0.7656, 0.8966, 0.8303], ["O", 0.9962, 0.9975, 0.6463], ["Al", 0.958, 0.9413, 0.8953], ["Ga", 0.5251, 0.0183, 0.9251], ["Ga", 0.9898, 0.1786, 0.9429], ["Al", 0.8153, 0.332, 0.939], ["O", 0.991, 0.6451, 0.6976], ["O", 0.4774, 0.8584, 0.9002], ["O", 0.9784, 0.4541, 0.7599], ["O", 0.6944, 0.5065, 0.8525], ["Ga", 0.5038, 0.339, 0.6728], ["O", 0.7379, 0.0229, 0.8584], ["O", 0.419, 0.4595, 0.8597], ["Ga", 0.0759, 0.158, 0.7857], ["O", 0.1642, 0.8508, 0.6478], ["O", 0.9369, 0.9598, 0.796], ["Ga", 0.8259, 0.4911, 0.6731], ["Ga", 0.3995, 0.4808, 0.9001], ["Al", 0.5108, 0.7077, 0.734], ["Ga", 0.8198, 0.4438, 0.8378], ["O", 0.8573, 0.1699, 0.647], ["O", 0.1475, 0.3412, 0.9624], ["Ga", 0.3475, 0.0079, 0.6736], ["O", 0.5175, 0.4869, 0.9634], ["O", 0.2488, 0.6967, 0.7921], ["Ga", 0.1837, 0.6668, 0.6955], ["O", 0.6029, 0.5935, 0.9079], ["O", 0.9113, 0.0702, 0.9077], ["O", 0.1815, 0.6802, 0.7382], ["O", 0.8884, 0.7789, 0.9156], ["O", 0.0077, 0.1781, 0.6919], ["Al", 0.4852, 0.3256, 0.9441], ["Ga", 0.3873, 0.058, 0.8212], ["Ga", 0.0677, 0.9739, 0.8293], ["O", 0.8304, 0.6548, 0.9645], ["O", 0.4548, 0.357, 0.7488], ["O", 0.3613, 0.5675, 0.7525], ["Al", 0.611, 0.0182, 0.7712]]}, "definitions": "The barrier for holes is the channel's valence edge less the insulator's, and that for electrons is the insulator's conduction edge less the channel's. By our own rule, the glass's valence edge passes over one filled level for every 20 anions, which in oxides usually puts it 0.2 to 0.7 eV under the highest, and with nitrogen can put it further. Its conduction edge passes over up to as many empty levels that are spread over fewer than ten atoms.", "run_times": ["r²SCAN and HSE06 on the channel's crystal (8 atoms): 8 s on 16 vCPUs (Intel Xeon).", "melt, quench and vibrations of the glass with PET-MAD, 6 runs (125 atoms): 1,262 to 3,240 s each on 4 vCPUs (AMD EPYC, Intel Xeon).", "r²SCAN relaxation of the glass in the DFT code, 6 runs (125 atoms): 113 to 561 s each on 16 vCPUs (AMD EPYC, Intel Xeon).", "levels of the glass in the DFT code, once with HSE06 and twice with dielectric-dependent PBE0, 6 runs (125 atoms): 274 to 1,217 s each on 16 vCPUs (AMD EPYC, Intel Xeon).", "melt and quench of the insulator on the channel with PET-MAD, 10 runs (295 atoms): 711 to 2,406 s each on 16 vCPUs (AMD EPYC, Intel Xeon).", "r²SCAN relaxation of the stack in the DFT code, 10 runs (391 atoms): 195 to 609 s each on 16 vCPUs (AMD EPYC, Intel Xeon)."]}